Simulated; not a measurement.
{"formula": "Fe2Mo3O8", "space_group": "P6_3mc", "property": "relaxed structure and ground state", "method": {"name": "AM05", "program": "VASP 6.6.1", "in_general": "The crystal is relaxed with density functional theory in VASP, a plane-wave PAW code, using AM05, a GGA functional, with spin. DFT starts from a learned potential's guess (PET-MAD or PET-OMat) where that lies near the starting structure, and from the starting structure too where the guess goes far. A few collinear magnetic orders are tried wherever a moment survives, and the relaxation keeps the starting symmetry unless such an order lowers it. All this is at 0 K, for perfectly ordered crystals, without zero-point energy, spin–orbit coupling, a Hubbard U or long-range dispersion forces. VASP gives the energies, forces and stresses, and our own optimiser moves the atoms and the cell, with the stress corrected for the finite cutoff.", "caveats": ["The ground state's runs didn't search the filling of the open d or f shell, so a state of lower energy, perhaps with a gap, may have been missed."]}, "structure": {"cell": {"a": 5.747, "c": 9.82}, "sites": [["Fe", "2b", "1/3", "2/3", 0], ["Fe", "2b", "1/3", "2/3", 0.4266], ["Mo", "6c", 0.1453, 0.8547, 0.6964], ["O", "2a", 0, 0, 0.0546], ["O", "2b", "1/3", "2/3", 0.8011], ["O", "6c", 0.1696, 0.8304, 0.3153], ["O", "6c", 0.4899, 0.5101, 0.5769]], "relaxed_in": "AM05", "starting_structure": "a measured one from the Crystallography Open Database", "before_relaxation": {"space_group": "P6_3mc", "cell": {"a": 5.781, "c": 10.06}, "sites": [["Fe", "2b", "1/3", "2/3", 0], ["Fe", "2b", "1/3", "2/3", 0.4384], ["Mo", "6c", 0.146, 0.854, 0.7004], ["O", "2a", 0, 0, 0.0581], ["O", "2b", "1/3", "2/3", 0.8018], ["O", "6c", 0.1665, 0.8335, 0.3152], ["O", "6c", 0.4872, 0.5128, 0.5859]]}}, "values": {"volume_Å3_per_atom": 10.8, "density_g_per_cm3": 6.24, "band_gap_eV": 0.0, "magnetic_order": "antiferromagnetic", "net_spin_moment_μB_per_formula_unit": 0.0, "largest_atomic_spin_moment_μB": 3.23}, "measured": ["Measured at an unlisted temperature: a = 5.781 Å and c = 10.060 Å (Kanazawa and Sasaki, Acta Crystallographica C, 1986; COD 9007714). The relaxed volume is 3.5% smaller. In the measured cell, the relaxed fractional coordinates put every atom within 0.08 Å of its measured place."], "notes_on_the_results": {"notes": ["Relaxed Fe₂Mo₃O₈: space group P6_3mc, 26 atoms in the primitive cell, 10.80 Å³ per atom, 6.24 g/cm³", "Neighbours: Fe1 has 4 O (3 at 1.91 and 1 at 1.95 Å) [FeO₄ tetrahedron, angles 105 to 113°]. Fe2 has 6 O (3 at 1.96 and 3 at 2.15 Å) [FeO₆ octahedron, angles 78 to 95°]. Mo has 6 O at 1.97 to 2.14 Å and 2 Mo at 2.51 Å [MoO₆ octahedron, angles 79 to 101°]. O1 has 3 Mo at 2.01 Å. O2 has 1 Fe at 1.95 Å and 3 Mo at 2.14 Å. O3 has 1 Fe at 1.96 Å and 2 Mo at 1.97 Å. O4 has 2 Fe at 1.91 and 2.15 Å and 2 Mo at 2.10 Å. The shortest Fe–Mo distance is 3.24 Å and Fe–Fe 3.40 Å.", "DFT ends in this structure both from the starting structure and from a learned potential's guess.", "Elemental O couldn't be calculated in AM05, so there is no formation energy.", "Magnetism: antiferromagnetic, with no net moment. Spins are opposed in all of the Fe1–Fe2 pairs at 3.40 Å and in none at 4.19 Å. The spins form alternating (100) layers, 1.7 to 3.3 Å apart. The moments within atomic spheres, whose radii are about 0.4 of each atom's shortest bond and so grow with it, are Fe1 ±3.21, Fe2 ±3.23, Mo ±0.06, O2 ±0.06, O3 ±0.04, O4 ±0.06 μB.", "This is the lowest state found from 17 collinear starts. On the structure relaxed from parallel spins, rougher runs with fewer k-points give the states these energies in meV per Fe, by the share of pairs that are opposed: this order (all of Fe1–Fe2 at 3.38 Å, none at 4.25 Å and all of Fe1–Fe1 at 5.95 Å), −4.4; parallel, 0; half of Fe1–Fe2 at 3.38 Å, half at 4.25 Å and none of Fe1–Fe1 at 5.95 Å, +1.7. With each relaxed and with the full k-points, this state lies 14.2 meV per Fe below parallel spins. The list leaves out further states, from +2.4 up.", "The Fe ions lie on a symmetry axis with their d level partly filled. Uniform strains that split it led to no clearly lower state, but no run started from a Jahn–Teller distortion that alternates from ion to ion. So AM05 could have missed a gap that needs such a distortion, or an order of the orbitals or charges.", "Band gap (AM05): none, or under 0.05 eV, as the valence and conduction bands touch or nearly do. The density of states at the Fermi level, averaged over about 0.1 eV, is 0.82 per eV per atom."]}, "run_times": {"this_calculation": ["VASP, AM05 single point, 29 runs: from 60 s (26 atoms, 75 k-points, light settings) to 27 min (52 atoms, 54 k-points, spin-polarised, light settings) on 32 vCPUs, summing to 3.4 h.", "The learned potential PET-OMat, finite-difference Hessian to precondition DFT's relaxation, 10 runs (26 atoms): 10 to 17 s each on 4 vCPUs, summing to 2.1 min.", "VASP, AM05 relaxation, 10 runs (26 atoms, spin-polarised): from 8.4 min (81 k-points, 3 steps) to 67 min (180 k-points, 3 steps) on 32 vCPUs, summing to 5.5 h.", "VASP, AM05 single point with band energies (26 atoms, 196 k-points, bands at 78 k-points, spin-polarised): 22 min on 32 vCPUs (Intel Xeon).", "Together these used 297 vCPU-hours."]}}